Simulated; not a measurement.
{"formula": "BaFeC", "space_group": "P4/nmm", "property": "band gap", "method": {"name": "HSE06, without phonons or spin–orbit coupling", "program": "dft", "known_error": "In our tests HSE06 closed several narrow gaps, of up to 0.3 eV, and an optical one of 0.75 eV. A zero can also be false where the real crystal has a lower symmetry."}, "notes": ["The remaining notes are on the crystal's structure and ground state.", "r²SCAN puts the magnetic metals Cr, Fe and Co too low in energy beside many of their compounds, so one that has been made can seem unstable, most of all where that element is among its competing phases.", "r²SCAN+rVV10 can give a metal moments that are too large, or that the real one lacks, and can choose the wrong order."], "caution": "Some of these results are doubtful; see the notes after them.", "values": {"band_gap_eV": 0.0}, "structure": {"origin_choice": 2, "cell": {"a": 3.571, "c": 9.58}, "sites": [["Ba", "2c", 0.25, 0.25, 0.2796], ["Fe", "2a", 0.75, 0.25, 0], ["C", "2c", 0.25, 0.25, 0.9172]], "relaxed_in": "r²SCAN+rVV10", "starting_structure": "a calculated one from the Alexandria database"}, "ground_state": {"method": "r²SCAN+rVV10", "program": "dft", "energy_above_hull_meV_per_atom": 177, "band_gap_eV": 0.0, "magnetic_order": "antiferromagnetic"}, "notes_on_the_results": {"notes": ["The moments change markedly in HSE06: one on Fe is 2.46 μB, against 1.56 μB in r²SCAN+rVV10."]}, "run_times": {"this_property": ["HSE06 single point with band energies (6 atoms, 128 k-points, bands at 7 k-points, spin-polarised): 46 s on 16 vCPUs (AMD EPYC).", "HSE06 single point (6 atoms, 128 k-points, spin-polarised): 63 s on 16 vCPUs (Intel Xeon).", "Together these used 29 vCPU-minutes."]}}